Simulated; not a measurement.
{"formula": "Sr3Ga2Sn2", "space_group": "Immm", "property": "relaxed structure and formation energy", "method": {"name": "r²SCAN", "program": "dft", "known_error": "On alloys and other crystals with few anions or none in our tests, it missed measured formation enthalpies by 0.05 eV per atom and volumes by 1.5% on average. Its competing phases and elements may have used any of our builds. Put on one zero, their energies agreed within 0.13 meV per atom in nine of ten, but about one magnetic run in fifty ended in another state."}, "notes": ["A learned potential took the relaxation's first steps, and DFT finished it. No distortion of lower symmetry was looked for, except any that an order of spins or orbitals brings, so the crystal may be unstable against one.", "The values with spin–orbit coupling rest on a further run, with no atom moved. All the others leave it out.", "The hull is built from a list of measured and predicted phases of these elements, in the same method. Most of those were relaxed by a learned potential and then loosely by DFT, which in a few left the potential's cell as it was.", "The states at the Fermi level are averaged over about 0.1 eV.", "A label such as Sr1 counts that element's sites, in the structure's order.", "The formation energy is relative to fcc Sr (ferromagnetic in r²SCAN, unlike the real metal; the moments lower that metal by about 8 meV per Sr atom), α-Ga and grey Sn.", "Our list of phases has no other structure of this formula, so none was compared.", "r²SCAN puts grey tin, the reference for Sn, about 0.1 eV per atom too far below white tin, the metal (against the real difference in Mehl et al., arXiv:2010.07168). So a metal's formation energy can be about 0.1 eV too high for each Sn atom, as our fit to measured intermetallics also finds, with a wide scatter. That changes its energy above the hull only where elemental Sn is a competing phase."], "values": {"formation_energy_eV_per_atom": -0.716, "energy_above_hull_meV_per_atom": 0, "cohesive_energy_eV_per_atom": 3.23, "band_gap_eV": 0.0, "states_at_fermi_level_per_eV_per_atom": 0.27, "unenhanced_sommerfeld_coefficient_mJ_per_K2_per_mol_of_atoms": 0.63, "density_g_per_cm3": 4.9, "volume_Å3_per_atom": 30.96, "magnetic_order": "none", "formation_energy_with_spin_orbit_eV_per_atom": -0.717, "band_gap_with_spin_orbit_eV": 0.0, "states_at_fermi_level_with_spin_orbit_per_eV_per_atom": 0.27, "dimensions_of_bonding": 3, "is_polar": false, "nearest_neighbours_Å": {"Ga–Ga": 2.42, "Ga–Sn": 2.71, "Sr–Ga": 3.41}, "neighbours": {"Sr1": "8 Ga at 3.54 Å, 4 Sn at 3.70 Å and 4 Sr at 4.20 Å", "Sr2": "2 Ga at 3.41 Å, 5 Sn (4 at 3.42 and 1 at 3.53 Å) and 6 Sr (2 at 4.20 and 4 at 4.30 Å)", "Ga": "1 Ga at 2.42 Å, 2 Sn at 2.71 Å and 6 Sr (2 at 3.41 and 4 at 3.54 Å)", "Sn": "2 Ga at 2.71 Å (110° apart) and 7 Sr (4 at 3.42, 1 at 3.53 and 2 at 3.70 Å)"}, "lowest_mixture_of_other_formulas": [{"formula": "SrSn", "space_group": "Cmcm", "share_of_atoms": 0.571, "formation_energy_eV_per_atom": -0.795, "structure_is_from": "the Materials Project"}, {"formula": "SrGa2", "space_group": "P6/mmm", "share_of_atoms": 0.429, "formation_energy_eV_per_atom": -0.602, "structure_is_from": "the Materials Project"}], "energy_above_that_mixture_meV_per_atom": -4}, "structure": {"cell": {"a": 4.46, "b": 4.94, "c": 19.676}, "sites": [["Sr", "2a", 0, 0, 0], ["Sr", "4j", 0.5, 0, 0.1808], ["Ga", "4i", 0, 0, 0.4386], ["Sn", "4j", 0.5, 0, 0.36]], "relaxed_in": "r²SCAN", "before_relaxation": {"source": "a calculated one, made by putting other elements into a structure from the Materials Project or the Crystallography Open Database and relaxing it with the learned potential PET-OMat", "space_group": "Immm", "cell": {"a": 4.514, "b": 4.962, "c": 19.681}, "sites": [["Sr", "2a", 0, 0, 0], ["Sr", "4j", 0.5, 0, 0.1806], ["Ga", "4i", 0, 0, 0.4382], ["Sn", "4j", 0.5, 0, 0.3587]]}}, "notes_on_the_results": {"notes": ["The relaxed crystal is itself among the listed phases, one built by analogy with a form of Sr₃Al₂Sn₂.", "No moments survive from a start with parallel spins.", "Its electrons could fill whole bands, but these overlap the next by at least 1.42 eV."]}, "run_times": {"relaxation_and_ground_state": ["The learned potential PET-MAD, first guess at the structure, which DFT may not use (7 atoms): 12 s on 4 vCPUs (AMD EPYC).", "r²SCAN single point, 4 runs (7 atoms): from 10 s (48 k-points, spin-polarised) to 18 s (480 k-points) on 4 vCPUs (AMD EPYC), summing to 55 s.", "r²SCAN relaxation (7 atoms, 240 k-points, 6 steps): 15 s on 16 vCPUs (AMD EPYC).", "r²SCAN single point with band energies (7 atoms, 200 k-points, bands at 220 k-points): 13 s on 16 vCPUs (AMD EPYC).", "r²SCAN single point with density of states (7 atoms, 144 k-points, 1,152-point k-mesh for the density of states): 9 s on 16 vCPUs (AMD EPYC).", "r²SCAN+SOC single point with density of states (7 atoms, 144 k-points, 1,152-point k-mesh for the density of states): 30 s on 16 vCPUs (AMD EPYC).", "Together these used 22 vCPU-minutes."]}}